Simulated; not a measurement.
{"material": "an amorphous solid of 27.4% PbO, 3.9% Bi₂O₃, 68.7% SiO₂ by moles", "nominal_atomic_percent": {"Bi": 2.75, "O": 62.95, "Pb": 9.78, "Si": 24.52}, "how_its_cells_were_made": "The learned potential PET-MAD-S 1.6 cooled 6 melts of about 100 atoms (starting temperature 3700 to 4300 K) at 82 to 95 K/ps, with its pressure corrected to DFT's, to 45% of their starting temperature, and then to 300 K in a few ps. VASP, in r²SCAN+rVV10 without spin, then relaxed each glass's atoms and volume at 0 K. Springs kept the hot anions from pairing. So fast a quench leaves more disorder than a real glass has, and the composition may really crystallise or unmix.", "cell": "Number 6 of 6. One cell's values scatter about the glass's.", "atoms_in_the_cell": {"Bi": 2, "O": 63, "Pb": 10, "Si": 25}, "structure": {"method": "A learned potential's quench, last relaxed in r²SCAN+rVV10 by our DFT code.", "cubic_cell_side_angstrom": 11.463, "positions_angstrom": {"Bi": [[9.99, 3.51, 5.19], [11.24, 5.34, 1.08]], "O": [[10.59, 2.59, 8.88], [6.97, 1.06, 10.76], [3.21, 5.0, 3.67], [11.39, 6.11, 3.05], [7.7, 6.49, 5.16], [9.41, 8.42, 3.17], [8.1, 4.08, 4.09], [7.18, 11.46, 7.42], [6.56, 4.36, 6.25], [3.69, 2.43, 1.21], [4.07, 8.49, 4.48], [3.3, 10.04, 2.42], [3.58, 10.81, 5.4], [0.74, 4.52, 9.81], [8.46, 1.53, 1.89], [8.48, 8.41, 0.46], [1.99, 3.94, 5.8], [7.5, 6.82, 10.15], [4.65, 7.8, 2.01], [2.7, 5.97, 8.65], [5.58, 3.31, 10.97], [8.37, 6.76, 7.75], [2.12, 7.7, 2.83], [10.16, 3.48, 1.91], [7.37, 9.07, 8.52], [8.79, 2.69, 6.7], [5.57, 9.5, 6.5], [4.52, 1.32, 9.64], [5.48, 0.73, 2.29], [3.12, 8.66, 7.0], [11.36, 7.73, 0.51], [1.9, 6.53, 11.06], [1.72, 2.77, 8.12], [2.61, 10.87, 9.26], [10.11, 10.47, 4.7], [1.05, 8.65, 9.64], [10.7, 1.24, 3.28], [9.55, 8.16, 5.88], [5.04, 3.09, 3.36], [6.66, 2.62, 8.62], [5.76, 7.07, 8.18], [4.14, 10.77, 11.36], [10.8, 1.14, 0.68], [7.16, 6.32, 1.34], [9.35, 5.71, 0.24], [1.13, 11.2, 4.3], [4.02, 5.71, 6.11], [9.93, 5.44, 6.22], [5.16, 10.35, 8.92], [2.11, 1.35, 5.99], [4.63, 4.82, 1.44], [2.25, 9.04, 0.34], [5.89, 5.46, 3.74], [1.19, 2.05, 10.55], [1.62, 6.39, 5.1], [0.24, 8.37, 4.52], [3.16, 4.29, 10.76], [10.82, 1.25, 5.81], [4.13, 2.76, 6.92], [3.17, 1.25, 3.56], [1.79, 0.12, 0.83], [0.2, 11.08, 10.23], [0.48, 10.2, 7.67]], "Pb": [[7.08, 11.35, 1.11], [9.73, 0.6, 7.69], [6.7, 7.87, 2.85], [8.63, 3.96, 8.54], [3.95, 7.94, 9.07], [4.91, 4.76, 7.9], [10.12, 9.46, 1.32], [0.91, 7.93, 7.07], [7.72, 3.91, 1.7], [6.31, 1.92, 6.3]], "Si": [[7.23, 7.46, 8.68], [4.08, 9.34, 5.87], [1.09, 10.26, 9.13], [0.65, 0.75, 11.32], [8.16, 6.86, 0.18], [10.13, 8.86, 4.52], [7.0, 5.03, 4.88], [1.23, 8.0, 11.15], [2.54, 0.4, 4.77], [2.79, 5.25, 5.25], [2.55, 2.7, 6.72], [2.16, 5.31, 9.99], [6.37, 10.15, 7.8], [8.92, 6.7, 6.23], [0.64, 2.95, 9.29], [11.09, 0.31, 4.55], [10.03, 1.85, 1.93], [2.9, 10.4, 0.9], [4.36, 1.79, 2.59], [4.65, 4.64, 3.05], [4.24, 3.69, 0.34], [5.98, 2.03, 9.97], [4.1, 11.23, 9.79], [0.97, 7.09, 3.78], [3.56, 8.48, 2.92]]}}, "density": {"method": "The volume that VASP's r²SCAN+rVV10 gave after the learned potential's quench.", "known_error": "It was 4% from the measured density (root mean square) in 45 oxide glasses and dense films.", "g_per_cm3": 4.63}, "thermal_conductivity": {"method": "Calculated by the harmonic theory of Allen and Feldman, in r²SCAN+rVV10 without spin, by our plane-wave PAW DFT code. That relaxed the cell's atoms again at its volume, to 0.003 eV/Å, and found its force constants by perturbation theory, at 500 eV and Γ. They were interpolated to 4×4×4 wavevectors, with the long-ranged forces of the Born charges. A mode's diffusivity sums its couplings to the others by the heat flux, and we gave that sum's delta function a Gaussian's standard deviation of 1.3 meV, which is four spacings of the lower half of the modes. The modes have Bose–Einstein statistics, and the structure is frozen at every temperature. Anharmonicity, the long free paths of sound waves, any electrons' heat and a film's interfaces are left out.", "known_error": "It usually reads low, and it failed its check on films. For about 55 bulk oxide glasses at room temperature, it gave a median 0.8 of the measured value, and 0.65 to 1.1 for eight in ten. About a quarter of those were measured as diffusivities, which we multiplied by our own heat capacities. For 19 oxide and nitride films the median was 0.8 too, but that range was 0.5 to 1.6, and it predicted the changes between one laboratory's films no better than assuming none. In–Zn and In–Ga–Zn oxides read 0.45 to 0.75, and no oxide of Hf or Zr could be checked. Other temperatures are nearly unchecked, and the cold values can be much lower still, as Si₃N₄'s was at 100 K.", "at_300_k_w_per_m_k": 0.597, "along_x_y_and_z_at_300_k_w_per_m_k": [0.502, 0.672, 0.617], "by_temperature_w_per_m_k": {"100 K": 0.303, "150 K": 0.414, "200 K": 0.493, "250 K": 0.552, "300 K": 0.597, "400 K": 0.66, "500 K": 0.7, "600 K": 0.727}}, "dielectric_response": {"method": "Perturbation theory in r²SCAN+rVV10 by our DFT code, on a shifted 2×2×2 mesh, with the ions' part from the harmonic modes at Γ. One soft mode can dominate that part in a cell.", "known_error": "These weren't themselves checked against measurements. In 356 oxide cells both constants were a median 2% above those of a method in VASP, whose static constant erred by about 25% against measured oxides. That one was 1.6 to 1.8 times too high for five of nine films with much La or Zr, and only 0.4 to 0.6 of the four highest measured constants, those of Nb₂O₅, SrTa₂O₆, LaLuO₃ and a bismuth borate.", "electronic_dielectric_constant": 2.99, "static_dielectric_constant": 8.7, "mean_born_charges_e": {"Bi": 3.54, "O": -1.89, "Pb": 2.73, "Si": 3.39}}, "run_times": ["r²SCAN+rVV10 relaxation, perturbation theory with a field and Allen–Feldman sums in our DFT code (100 atoms): 634 s on 16 vCPUs (AMD EPYC)."]}